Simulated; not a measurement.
{"formula": "Cs2YbFe(CN)6", "space_group": "Fm-3m", "property": "effective masses", "method": {"name": "r²SCAN without spin–orbit coupling or phonons, as the bare bands' conductivity masses, averaged over each edge's carriers at 300 K", "program": "The DFT code and BoltzTraP2 26.3.1"}, "notes": ["The distance to the next band is the least at one k-point, among the states within 0.1 eV of the edge.", "Spin–orbit coupling on its heavy atoms can change the masses markedly.", "Values are capped at 50 mₑ. A heavier mass is only rough, and the interpolation's noise can make it far too light.", "r²SCAN puts ytterbium's filled 4f states too high, so the holes here may be theirs where a real crystal's aren't.", "The remaining notes are on the crystal's structure and ground state.", "r²SCAN binds trivalent Yb too weakly, by about 0.6 eV for each Yb atom beyond its usual error, and divalent YbCl₂ by 0.4, in our tests against measurement.", "r²SCAN puts ytterbium's filled 4f states too high, so the real gap may be much wider than r²SCAN's.", "With spin–orbit coupling a gap in r²SCAN is usually too narrow, so it needn't be nearer the real one than the gap without."], "caution": "Some of these results are doubtful; see the notes after them.", "values": {"electron_mass_mₑ": 2.0, "electron_density_of_states_mass_mₑ": 4.7, "effective_density_of_conduction_states_at_300_K_per_cm3": 2.5e+20, "conduction_bottom_at": "Γ", "distance_to_the_next_conduction_band_eV": 0.0, "hole_mass_mₑ": "over 50", "hole_density_of_states_mass_mₑ": "over 50", "valence_top_at": "W", "distance_to_the_next_valence_band_eV": 0.0}, "structure": {"cell": {"a": 10.825}, "sites": [["Cs", "8c", 0.25, 0.25, 0.25], ["Yb", "4a", 0, 0, 0], ["Fe", "4b", 0.5, 0.5, 0.5], ["C", "24e", 0.327, 0, 0], ["N", "24e", 0.2188, 0, 0]], "relaxed_in": "r²SCAN", "starting_structure": "a calculated one from the Open Quantum Materials Database"}, "ground_state": {"method": "r²SCAN", "program": "dft", "energy_above_hull_meV_per_atom": 0, "magnetic_order": "none"}, "notes_on_the_results": {"notes": ["Three bands meet at the conduction bottom, to within 5 meV.", "Holes, whose edge lies at W: 330 mₑ in all directions. Their density-of-states mass, with all bands and valleys, is 85 mₑ. Two bands meet at the edge, to within 5 meV.", "HSE06 puts the valence top at X, so the holes' masses may differ from these.", "With spin–orbit coupling the valence top is at L, so the holes' masses may differ from these.", "The gap of these bands, 0.97 eV, is well under HSE06's, 2.57, so their edges may be other states than the real ones, or have other shapes."], "on_the_method": {"known_error": "We have no test on bands as narrow as its holes', whose masses depend strongly on the functional, and whose real carriers often hop as small polarons."}}, "run_times": {"this_property": ["r²SCAN single point with band energies, 2 runs (16 atoms, 4×4×4 k-mesh): 10 s (bands at 1 k-point) and 19 s (bands at 16 k-points) on 4 vCPUs (Intel Xeon).", "r²SCAN single point with band energies, 4 runs (16 atoms, 4×4×4 k-mesh): from 8 s (bands at 124 k-points) to 29 s (bands at 320 k-points) on 16 vCPUs (Intel Xeon), summing to 77 s.", "BoltzTraP2, band interpolation and Boltzmann transport (16 atoms, 13 bands, 195 irreducible k-points): 6 s on 4 vCPUs (AMD EPYC).", "Together these used 23 vCPU-minutes."]}}